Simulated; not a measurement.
{"series": "Ions by the loss of OH from SnFₙ(OH), in the gas", "what_changes": "the number of F ligands, n", "about": "These values are gathered from the members' own records, and the series may have further members that aren't given here. A pair of members is compared in the methods that have both. The methods disagree on it if two put it in opposite orders, each by more than any stated margin, and it's otherwise too close to tell if one is within that margin. Signs are counted likewise. A percentage is null where the mean size is within the margin. Agreement between methods doesn't show that they're right.", "quantities": [{"quantity": "the threshold at 0 K of dissociative attachment, with the electron on what is lost, in eV", "methods_and_checks": ["A threshold is the least energy that an electron has to bring for the parts at rest, with no barrier or resonance calculated, and a negative one means that the step gives out energy. Single points in PySCF, in a triple-zeta basis with diffuse functions (quadruple zeta for CCSD(T)), on ωB97X-D3(BJ) structures, with a shared spin–orbit shift and, unless the value is vertical, zero-point energy. A member may never have been made. Each ion has the lowest form that any start reached. Other isomers weren't searched for, and may lie lower. Thresholds of attachment aren't checked against measurements."], "members": [{"member": "e⁻ + Sn(OH) → Sn + OH⁻", "note": "One determinant may give only part of the spin–orbit lowering of the free Sn, so thresholds that produce it may be too high.", "ωB97M-V": 2.01, "PBE0-D3(BJ)": 2.05, "r²SCAN-D4": 2.11, "B2GP-PLYP-D3(BJ)": 1.99, "CCSD(T)": 1.94}, {"member": "e⁻ + SnF(OH) → SnF + OH⁻", "ωB97M-V": 2.4, "PBE0-D3(BJ)": 2.42, "r²SCAN-D4": 2.46, "B2GP-PLYP-D3(BJ)": 2.39, "CCSD(T)": 2.39}, {"member": "e⁻ + SnF2(OH) → SnF2 + OH⁻", "ωB97M-V": -0.13, "PBE0-D3(BJ)": 0.01, "r²SCAN-D4": 0.1, "B2GP-PLYP-D3(BJ)": -0.23, "CCSD(T)": -0.2}, {"member": "e⁻ + SnF3(OH) → SnF3 + OH⁻", "ωB97M-V": 1.9, "PBE0-D3(BJ)": 1.9, "r²SCAN-D4": 1.85, "B2GP-PLYP-D3(BJ)": 1.88, "CCSD(T)": 2.0}], "agreement": {"margin": 0.05, "all methods": {"on_each_member's_sign": {"agree": 3, "disagree": 1}, "on_each_pair's_order": {"agree": 5, "disagree": 1}}, "PBE0-D3(BJ) against ωB97M-V": {"on_each_member's_sign": {"agree": 3, "disagree": 0, "too_close_to_tell": 1}, "on_each_pair's_order": {"agree": 6, "disagree": 0}, "mean_difference": 0.05, "mean_absolute_difference_as_percent_of_the_mean_size": 3.1, "mean_absolute_difference_in_changes_between_members_as_percent_of_their_mean_size": 5.7}, "r²SCAN-D4 against ωB97M-V": {"on_each_member's_sign": {"agree": 3, "disagree": 1}, "on_each_pair's_order": {"agree": 6, "disagree": 0}, "mean_difference": 0.085, "mean_absolute_difference_as_percent_of_the_mean_size": 6.8, "mean_absolute_difference_in_changes_between_members_as_percent_of_their_mean_size": 11.4}, "B2GP-PLYP-D3(BJ) against ωB97M-V": {"on_each_member's_sign": {"agree": 4, "disagree": 0}, "on_each_pair's_order": {"agree": 6, "disagree": 0}, "mean_difference": -0.0375, "mean_absolute_difference_as_percent_of_the_mean_size": 2.3, "mean_absolute_difference_in_changes_between_members_as_percent_of_their_mean_size": 3.5}, "CCSD(T) against ωB97M-V": {"on_each_member's_sign": {"agree": 4, "disagree": 0}, "on_each_pair's_order": {"agree": 5, "disagree": 1}, "mean_difference": -0.0125, "mean_absolute_difference_as_percent_of_the_mean_size": 3.9, "mean_absolute_difference_in_changes_between_members_as_percent_of_their_mean_size": 7.4}}}, {"quantity": "the threshold at 0 K of dissociative ionisation, in eV", "methods_and_checks": ["A threshold is the least energy that an electron has to bring for the parts at rest, with no barrier or resonance calculated, and a negative one means that the step gives out energy. Single points in PySCF, in a triple-zeta basis with diffuse functions (quadruple zeta for CCSD(T)), on ωB97X-D3(BJ) structures, with a shared spin–orbit shift and, unless the value is vertical, zero-point energy. A member may never have been made. Each ion has the lowest form that any start reached. Other isomers weren't searched for, and may lie lower. The check that follows covers only the members that are marked as within it. On 16 measured thresholds of dissociative ionisation (of halomethanes, three hydrides and three carbonyls), ωB97M-V is off by a mean of 0.25 eV (2.1%), which passes the limit of 3% that was set beforehand, as do its trends."], "members": [{"member": "e⁻ + Sn(OH) → Sn⁺ + OH + 2 e⁻", "ωB97M-V": 10.75, "PBE0-D3(BJ)": 10.79, "r²SCAN-D4": 10.97, "B2GP-PLYP-D3(BJ)": 10.79, "CCSD(T)": 10.85}, {"member": "e⁻ + SnF(OH) → SnF⁺ + OH + 2 e⁻", "ωB97M-V": 11.33, "PBE0-D3(BJ)": 11.29, "r²SCAN-D4": 11.41, "B2GP-PLYP-D3(BJ)": 11.34, "CCSD(T)": 11.4}, {"member": "e⁻ + SnF2(OH) → SnF2⁺ + OH + 2 e⁻", "ωB97M-V": 12.62, "PBE0-D3(BJ)": 12.54, "r²SCAN-D4": 12.6, "B2GP-PLYP-D3(BJ)": 12.64, "CCSD(T)": 12.74}, {"member": "e⁻ + SnF3(OH) → SnF3⁺ + OH + 2 e⁻", "ωB97M-V": 13.75, "PBE0-D3(BJ)": 13.64, "r²SCAN-D4": 13.67, "B2GP-PLYP-D3(BJ)": 13.78, "CCSD(T)": 13.87}], "agreement": {"margin": 0.05, "all methods": {"on_each_member's_sign": {"agree": 4, "disagree": 0}, "on_each_pair's_order": {"agree": 6, "disagree": 0}}, "PBE0-D3(BJ) against ωB97M-V": {"on_each_member's_sign": {"agree": 4, "disagree": 0}, "on_each_pair's_order": {"agree": 6, "disagree": 0}, "mean_difference": -0.0475, "mean_absolute_difference_as_percent_of_the_mean_size": 0.6, "mean_absolute_difference_in_changes_between_members_as_percent_of_their_mean_size": 4.8}, "r²SCAN-D4 against ωB97M-V": {"on_each_member's_sign": {"agree": 4, "disagree": 0}, "on_each_pair's_order": {"agree": 6, "disagree": 0}, "mean_difference": 0.05, "mean_absolute_difference_as_percent_of_the_mean_size": 0.8, "mean_absolute_difference_in_changes_between_members_as_percent_of_their_mean_size": 9.7}, "B2GP-PLYP-D3(BJ) against ωB97M-V": {"on_each_member's_sign": {"agree": 4, "disagree": 0}, "on_each_pair's_order": {"agree": 6, "disagree": 0}, "mean_difference": 0.025, "mean_absolute_difference_as_percent_of_the_mean_size": 0.2, "mean_absolute_difference_in_changes_between_members_as_percent_of_their_mean_size": 1.0}, "CCSD(T) against ωB97M-V": {"on_each_member's_sign": {"agree": 4, "disagree": 0}, "on_each_pair's_order": {"agree": 6, "disagree": 0}, "mean_difference": 0.103, "mean_absolute_difference_as_percent_of_the_mean_size": 0.8, "mean_absolute_difference_in_changes_between_members_as_percent_of_their_mean_size": 1.7}}}, {"quantity": "the threshold at 0 K of dissociative attachment, with the electron on what remains, in eV", "methods_and_checks": ["A threshold is the least energy that an electron has to bring for the parts at rest, with no barrier or resonance calculated, and a negative one means that the step gives out energy. Single points in PySCF, in a triple-zeta basis with diffuse functions (quadruple zeta for CCSD(T)), on ωB97X-D3(BJ) structures, with a shared spin–orbit shift and, unless the value is vertical, zero-point energy. A member may never have been made. Each ion has the lowest form that any start reached. Other isomers weren't searched for, and may lie lower. Thresholds of attachment aren't checked against measurements."], "members": [{"member": "e⁻ + Sn(OH) → Sn⁻ + OH", "ωB97M-V": 2.6, "PBE0-D3(BJ)": 2.38, "r²SCAN-D4": 2.36, "B2GP-PLYP-D3(BJ)": 2.61, "CCSD(T)": 2.48}, {"member": "e⁻ + SnF(OH) → SnF⁻ + OH", "ωB97M-V": 3.05, "PBE0-D3(BJ)": 2.85, "r²SCAN-D4": 2.85, "B2GP-PLYP-D3(BJ)": 3.07, "CCSD(T)": 3.05}, {"member": "e⁻ + SnF2(OH) → SnF2⁻ + OH", "ωB97M-V": 0.5, "PBE0-D3(BJ)": 0.46, "r²SCAN-D4": 0.56, "B2GP-PLYP-D3(BJ)": 0.47, "CCSD(T)": 0.53}, {"member": "e⁻ + SnF3(OH) → SnF3⁻ + OH", "ωB97M-V": -0.54, "PBE0-D3(BJ)": -0.55, "r²SCAN-D4": -0.51, "B2GP-PLYP-D3(BJ)": -0.57, "CCSD(T)": -0.41}], "agreement": {"margin": 0.05, "all methods": {"on_each_member's_sign": {"agree": 4, "disagree": 0}, "on_each_pair's_order": {"agree": 6, "disagree": 0}}, "PBE0-D3(BJ) against ωB97M-V": {"on_each_member's_sign": {"agree": 4, "disagree": 0}, "on_each_pair's_order": {"agree": 6, "disagree": 0}, "mean_difference": -0.117, "mean_absolute_difference_as_percent_of_the_mean_size": 7.0, "mean_absolute_difference_in_changes_between_members_as_percent_of_their_mean_size": 6.1}, "r²SCAN-D4 against ωB97M-V": {"on_each_member's_sign": {"agree": 4, "disagree": 0}, "on_each_pair's_order": {"agree": 6, "disagree": 0}, "mean_difference": -0.0875, "mean_absolute_difference_as_percent_of_the_mean_size": 7.9, "mean_absolute_difference_in_changes_between_members_as_percent_of_their_mean_size": 8.8}, "B2GP-PLYP-D3(BJ) against ωB97M-V": {"on_each_member's_sign": {"agree": 4, "disagree": 0}, "on_each_pair's_order": {"agree": 6, "disagree": 0}, "mean_difference": -0.0075, "mean_absolute_difference_as_percent_of_the_mean_size": 1.3, "mean_absolute_difference_in_changes_between_members_as_percent_of_their_mean_size": 1.5}, "CCSD(T) against ωB97M-V": {"on_each_member's_sign": {"agree": 4, "disagree": 0}, "on_each_pair's_order": {"agree": 6, "disagree": 0}, "mean_difference": 0.01, "mean_absolute_difference_as_percent_of_the_mean_size": 4.2, "mean_absolute_difference_in_changes_between_members_as_percent_of_their_mean_size": 6.1}}}]}